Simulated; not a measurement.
{"title": "On amorphous ZrF₄, one Zr atom takes 4 acac in exchange for the surface's halide", "sort": "ligand exchange", "process": "A model of a step in thermal atomic layer etching. Materials and reagents are varied systematically, so this pair needn't be a known or workable etch.", "surface": "amorphous ZrF₄. The reacting atom is one of the top Zr atoms, chosen for its low coordination. It starts with 6 F as neighbours, of which 1 F is terminal.", "notation": "Each energy is that of its equation's right side less the left, so it's negative where energy is released. What isn't in square brackets is a gas. acac is acetylacetonate.", "series": [{"series": "On fluorides and fluorinated surfaces, a metal atom takes 4 acac in exchange for the surface's halide", "what_changes": "the surface", "here": "amorphous ZrF₄"}, {"series": "On surfaces of ZrF₄, a metal atom takes 4 acac in exchange for the surface's halide", "what_changes": "the face or the site", "here": "amorphous ZrF₄"}, {"series": "On amorphous ZrF₄, one Zr atom takes 4 of an anionic ligand in exchange for the surface's halide", "what_changes": "the ligand", "here": "acac"}, {"series": "On amorphous ZrF₄, one Zr atom takes one acac after another", "what_changes": "their number", "here": 4}, {"series": "On fluorides and fluorinated surfaces, a metal atom takes as many acac as its valence", "what_changes": "the surface", "here": "amorphous ZrF₄"}], "method": {"slab": "The slab is the lowest of 16 melts that were quenched within about 25 ps by the learned potential PET-MAD with D3(BJ). Both its sides were relaxed in r²SCAN+rVV10 before its lowest atoms were held. For this record DFT relaxed all but the 29 held atoms of the slab's 105 (Zr₂₁F₈₄), in a periodic cell of 11.80 by 11.80 Å at 90° (1.39 nm²) that is 32.5 Å high.", "dft": "Plane-wave PAW DFT in our DFT code, with a cutoff of 570 eV (around which the plane waves fade out), the Γ point alone, Gaussian smearing of 0.02 eV and a dipole correction. Each gas is one molecule in a box, at the same cutoff. Structures were converged on r²SCAN+rVV10's own forces, to 0.03 eV/Å unless a doubt says otherwise, by our optimiser, in which a learned potential only chooses the next point. Each energy is then a single point with a search for lower electronic states, magnetic ones included. The values in HSE06-D3(BJ), rev-vdW-DF2, RPBE and ωB97M-V are such single points on r²SCAN+rVV10's structures, and not those methods' own minima or saddles. RPBE has no dispersion term, so can put a state that dispersion binds, as it does a large adsorbed molecule, far too high.", "search": "Each changed surface was searched with the potential PET-MAD-S 1.6, learned from r²SCAN without spin, with D3(BJ) added, in 432 to 528 relaxations from random starts, short hot dynamics, ligands placed anew and hops of anions. Only forms in which every ligand is whole and bonded to the reacting atom, and no other metal atom has moved by over 1.6 Å, were counted. Those counts include a deeper search, from new starts and with more moves of anions, for the surface with 3 acac on its Zr atom and 3 F fewer, the surface with 4 acac on its Zr atom and 4 F fewer and the surface without its Zr atom and 4 F. More starts were then made from these states' forms and their relatives' (with other ligands, or more or fewer, on this slab or a like one), and most were first relaxed and ranked with a second learned potential. Such a start led DFT to the given form of [the surface with 3 acac on its Zr atom and 3 F fewer] and [the surface with 4 acac on its Zr atom and 4 F fewer]. This record's counts and times leave out that ranking, and the starts that weren't kept. Molecules' shapes and spins were searched with the learned potential OrbMol-v2. DFT relaxed the lowest one or few of each, and its own lowest is given. A lower form may exist."}, "known_errors": ["This sort missed our check against the temperatures at which chlorosilanes and TiCl₄ begin to etch fluoride powders, which tests only an order. Over 17 cases, the energy of an atom's whole removal from one flat face in r²SCAN+rVV10 put 28 of 38 like pairs (74%) in the measured order, where the mark was 75% and chance gives 50%. Those cases rest on seven slabs, and no other ligand or sort of surface was tested.", "Those repeats were made without any deeper search. On halides, slabs with 1.5 to 2.1 times the atoms changed 12 cases' energies by 0.076 eV on average (2.1% of their mean size), and by at most 0.22. VASP, on the same structures and where it found the same total moments, changed 26 cases' energies by 0.035 eV on average (1.3% of their mean size), and by at most 0.18. A finer k-mesh changed 24 cases' energies by 0.007 eV on average (0.2% of their mean size), and by at most 0.08.", "With two or more ligands on the atom, one search alone can miss a far lower form. ", "Molecules and crystals passed our check of the changes between like cases, against measured or tabulated enthalpies, which include the vibrations that these energies lack. r²SCAN+rVV10's mean errors, with their shares of the enthalpies' mean size, were 0.17 eV (5%) for 19 sublimations of halides, 0.10 eV (9%) for 13 gaseous dimers and adducts, 0.31 eV (33%) for 9 gas reactions that each exchange two to four F for Cl (half of it from InF₃ alone) and 0.33 eV (35%) for 4 reactions that form gaseous acetylacetonates. In the first two groups its values mostly lie above the enthalpies. On r²SCAN+rVV10's structures the four shares were 4, 8, 50 and 52% in HSE06-D3(BJ); 11, 10, 39 and 46% in rev-vdW-DF2; 43, 42, 41 and 53% in RPBE; 4, 5, 35 and 24% in ωB97M-V.", "Energies are electronic ones, extrapolated to no smearing, with no zero-point, thermal or entropy terms and no spin–orbit coupling. They hold for this slab and coverage, and the slab's size wasn't varied for this case.", "These are differences between minima. No barrier was calculated, nor any decomposition of the ligands, and each gas is the one written molecule, though some would condense or form larger ones."], "doubts": ["An amorphous surface has many unlike sites, and this is one site of one small model.", "Some of these results are doubtful; see the notes after them."], "values": [{"quantity": "energy to take up the last ligand from its acid", "definition": "[the surface with 3 acac on its Zr atom and 3 F fewer] + Hacac → [the surface with 4 acac on its Zr atom and 4 F fewer] + HF", "eV": {"r²SCAN+rVV10": 0.85, "HSE06-D3(BJ)": 1.16, "rev-vdW-DF2": 1.13, "ωB97M-V": 0.67}}, {"quantity": "energy for the atom to leave with its ligands", "definition": "[the surface with 4 acac on its Zr atom and 4 F fewer] → [the surface without its Zr atom and 4 F] + Zr(acac)₄", "eV": {"r²SCAN+rVV10": 3.04, "HSE06-D3(BJ)": 2.7, "rev-vdW-DF2": 2.2, "RPBE": -2.03, "ωB97M-V": 3.21}, "agreement": "The 4 methods with dispersion agree on the sign, and span 1.01 eV, or 33% of r²SCAN+rVV10's value. RPBE, without dispersion, has the opposite sign to r²SCAN+rVV10."}, {"quantity": "energy for the atom to leave as its plain halide", "definition": "[the starting surface] → [the surface without its Zr atom and 4 F] + ZrF₄", "eV": {"r²SCAN+rVV10": 2.97, "HSE06-D3(BJ)": 2.73, "rev-vdW-DF2": 2.39, "ωB97M-V": 2.97}}, {"quantity": "energy of the whole removal from this site", "definition": "[the starting surface] + 4 Hacac → [the surface without its Zr atom and 4 F] + Zr(acac)₄ + 4 HF", "eV": {"r²SCAN+rVV10": 3.04, "HSE06-D3(BJ)": 2.91, "rev-vdW-DF2": 2.83, "ωB97M-V": 2.71}}, {"quantity": "energy to take up the last ligand from another reagent", "definition": "[the surface with 3 acac on its Zr atom and 3 F fewer] + Sn(acac)₂ → [the surface with 4 acac on its Zr atom and 4 F fewer] + SnF(acac)", "eV": {"r²SCAN+rVV10": 0.62, "HSE06-D3(BJ)": 0.93, "rev-vdW-DF2": 0.87, "ωB97M-V": 0.53}}, {"quantity": "energy of the whole removal from this site by that reagent", "definition": "[the starting surface] + 4 Sn(acac)₂ → [the surface without its Zr atom and 4 F] + Zr(acac)₄ + 4 SnF(acac)", "eV": {"r²SCAN+rVV10": 2.13, "HSE06-D3(BJ)": 1.99, "rev-vdW-DF2": 1.78, "ωB97M-V": 2.12}}], "notes": ["With 3 acac, the Zr atom has moved 2.7 Å from its site.", "With 3 acac, a ligand is mainly bonded to a neighbouring Zr atom.", "In the search for the surface with 4 acac on its Zr atom and 4 F fewer, the learned potential met a form 0.46 eV below the given one, in which a ligand was no longer bonded to the reacting atom, and which DFT didn't calculate. That form was passed over, so the state may be metastable.", "With 4 acac, the Zr atom has moved 3.3 Å from its site, and is already partly removed."], "states": {"about": "All of these are r²SCAN+rVV10's, unless a key names another method. An atom's number is its place in the cell, and a bonded neighbour is any atom within about 1.3 times the sum of the covalent radii. A slab's gap and edges are those of the whole thin slab at its k-points, surface states and underside included, so they aren't the material's own. Where a molecule has no bound empty level, its LUMO is a state of its box. The dipole is the whole cell's, and is positive where its positive end is on top. Numbers differ from state to state. Positions are those of the reacting atom, its ligands and their bonded neighbours, or of the atoms around a vacancy, with the vacuum along +z.", "each": [{"state": "the starting surface", "formula": "Zr₂₁F₈₄", "bonded_neighbours_Å": {"Zr91": "F26 1.87, F61 2.02, F31 2.03, F56 2.04, F35 2.05, F71 2.12"}, "bonds_that_tie_it_to_the_surface_Å": {"Zr91": [2.02, 2.03, 2.04, 2.05, 2.12]}, "bader_charges_e": {"Zr91": 2.89}, "gap_eV": {"r²SCAN+rVV10": 5.57, "HSE06-D3(BJ)": 7.06}, "band_edges_from_the_vacuum_eV": {"r²SCAN+rVV10": {"highest_filled": -10.66, "lowest_empty": -5.09}, "HSE06-D3(BJ)": {"highest_filled": -11.84, "lowest_empty": -4.78}}, "dipole_e_Å": -0.31, "positions_Å": "F26 0.28 5.49 17.56; F31 -1.58 5.10 15.17; F35 2.39 5.20 15.39; F56 0.40 7.38 15.39; F61 0.55 3.36 15.47; F71 0.56 5.50 13.59; Zr91 0.37 5.36 15.69"}, {"state": "the surface with 3 acac on its Zr atom and 3 F fewer", "formula": "Zr₂₁C₁₅H₂₁O₆F₈₁", "other_starts_relaxed_by_dft_lie_higher_by_eV": [0.37, 0.41, 0.59, 0.64], "bonded_neighbours_Å": {"Zr88": "O123 2.08, O131 2.12, O117 2.13, O137 2.15, O109 2.55, F33 2.10, F54 2.14, F60 2.21"}, "bonds_that_tie_it_to_the_surface_Å": {"Zr88": [2.1, 2.14, 2.21]}, "ligands'_bonds_to_metal_atoms_Å": ["acac: O103–Zr92 2.11, O109–Zr88 2.55, O109–Zr92 2.19", "acac: O117–Zr88 2.13, O123–Zr88 2.08", "acac: O131–Zr88 2.12, O137–Zr88 2.15"], "rise_from_its_starting_place_Å": 0.82, "bader_charges_e": {"Zr88": 2.8, "O103": -1.22, "O109": -1.25, "O117": -1.23, "O123": -1.23, "O131": -1.25, "O137": -1.23, "sum over the ligands": -1.77}, "gap_eV": {"r²SCAN+rVV10": 3.49, "HSE06-D3(BJ)": 4.32}, "dipole_e_Å": 1.87}, {"state": "the surface with 4 acac on its Zr atom and 4 F fewer", "formula": "Zr₂₁C₂₀H₂₈O₈F₈₀", "other_starts_relaxed_by_dft_lie_higher_by_eV": [0.48, 0.55, 0.69, 0.95], "bonded_neighbours_Å": {"Zr87": "O108 2.09, O150 2.14, O102 2.14, O144 2.15, O122 2.44, O136 2.45, F60 2.10, F34 2.11"}, "bonds_that_tie_it_to_the_surface_Å": {"Zr87": [2.1, 2.11]}, "ligands'_bonds_to_metal_atoms_Å": ["acac: O102–Zr87 2.14, O108–Zr87 2.09", "acac: O116–Zr91 2.13, O122–Zr87 2.44, O122–Zr91 2.28", "acac: O130–Zr82 2.13, O136–Zr82 2.32, O136–Zr87 2.45", "acac: O144–Zr87 2.15, O150–Zr87 2.14"], "rise_from_its_starting_place_Å": 1.06, "bader_charges_e": {"Zr87": 2.79, "O102": -1.22, "O108": -1.24, "O116": -1.23, "O122": -1.25, "O130": -1.22, "O136": -1.25, "O144": -1.24, "O150": -1.23, "sum over the ligands": -2.41}, "gap_eV": {"r²SCAN+rVV10": 3.2, "HSE06-D3(BJ)": 4.03}, "band_edges_from_the_vacuum_eV": {"r²SCAN+rVV10": {"highest_filled": -5.38, "lowest_empty": -2.17}, "HSE06-D3(BJ)": {"highest_filled": -5.84, "lowest_empty": -1.81}}, "dipole_e_Å": 2.51}, {"state": "Hacac", "formula": "C₅H₈O₂", "bonded_neighbours_Å": {"H1": "O8 1.03"}, "bader_charges_e": {"H1": 0.65, "O8": -1.2}}, {"state": "HF", "formula": "HF", "bonded_neighbours_Å": {"H1": "F2 0.92"}, "bader_charges_e": {"H1": 0.72, "F2": -0.72}}, {"state": "the surface without its Zr atom and 4 F", "formula": "Zr₂₀F₈₀", "other_starts_relaxed_by_dft_lie_higher_by_eV": [0.04, 0.15, 0.18, 0.2], "bonded_neighbours_Å": {"F26": "Zr81 1.88", "F67": "Zr86 2.07, Zr82 2.27", "Zr81": "F26 1.88, F5 2.03, F22 2.06, F23 2.13, F55 2.13, F24 2.14, F15 2.39", "Zr82": "8 F at 1.87 to 2.27", "Zr86": "8 F at 2.04 to 2.71", "F34": "Zr90 1.88", "Zr100": "F20 1.88, F30 1.91, F47 2.07, F39 2.08, F45 2.10, F68 2.21", "Zr91": "F40 1.86, F33 2.06, F15 2.08, F19 2.12, F18 2.14, F1 2.26, F58 2.27"}, "gap_eV": {"r²SCAN+rVV10": 5.75, "HSE06-D3(BJ)": 7.24}, "dipole_e_Å": -0.05, "positions_Å": "F26 10.08 4.78 15.34; F34 16.35 15.96 15.55; F67 12.20 6.80 13.77; Zr81 9.21 3.91 13.92; Zr82 11.97 9.03 14.14; Zr86 11.76 6.28 11.81; Zr91 7.92 8.02 14.15; Zr100 13.15 12.91 14.83"}, {"state": "Zr(acac)₄", "formula": "ZrC₂₀H₂₈O₈", "other_starts_relaxed_by_dft_lie_higher_by_eV": [0.0], "bonded_neighbours_Å": {"Zr1": "8 O at 2.17 to 2.21"}, "bader_charges_e": {"Zr1": 2.77, "O2": -1.23, "O8": -1.24, "O16": -1.23, "O22": -1.24, "O30": -1.24, "O36": -1.23, "O44": -1.24, "O50": -1.23}, "homo_lumo_gap_eV": {"r²SCAN+rVV10": 3.53, "HSE06-D3(BJ)": 4.34}, "positions_Å": "Zr1 10.22 11.51 10.93; O2 8.44 10.27 10.88; C3 8.18 9.09 11.27; C4 6.73 8.77 11.44; C5 9.15 8.11 11.50; C6 10.51 8.33 11.24; C7 11.49 7.20 11.35; O8 10.99 9.44 10.87; H9 6.55 7.73 11.71; H10 6.20 9.01 10.52; H11 6.32 9.42 12.22; H12 8.83 7.12 11.80; H13 12.01 7.07 10.40; H14 11.02 6.26 11.64; H15 12.25 7.47 12.09; O16 8.80 12.82 11.92; C17 8.42 14.01 11.73; C18 7.12 14.38 12.38; C19 9.14 14.96 11.00; C20 10.41 14.69 10.48; C21 11.21 15.78 9.83; O22 10.97 13.56 10.53; H23 6.33 13.76 11.95; H24 7.16 14.15 13.44; H25 6.86 15.43 12.24; H26 8.74 15.96 10.92; H27 12.17 15.88 10.35; H28 11.42 15.49 8.80; H29 10.69 16.74 9.84; O30 8.93 12.23 9.29; C31 9.16 12.71 8.14; C32 8.01 13.39 7.47; C33 10.40 12.62 7.49; C34 11.46 11.87 8.01; C35 12.72 11.69 7.22; O36 11.43 11.28 9.13; H37 7.68 14.22 8.10; H38 8.26 13.77 6.48; H39 7.17 12.70 7.40; H40 10.51 13.06 6.51; H41 12.67 12.17 6.24; H42 13.55 12.11 7.79; H43 12.92 10.63 7.10; O44 10.01 10.83 13.02; C45 10.82 10.33 13.85; C46 10.19 9.68 15.05; C47 12.21 10.36 13.72; C48 12.84 11.08 12.70; C49 14.33 11.20 12.67; O50 12.22 11.68 11.77; H51 9.56 10.40 15.56; H52 10.93 9.28 15.75; H53 9.54 8.87 14.71; H54 12.82 9.91 14.49; H55 14.70 10.76 11.74; H56 14.81 10.72 13.52; H57 14.61 12.26 12.64"}, {"state": "ZrF₄", "formula": "ZrF₄", "bonded_neighbours_Å": {"Zr1": "F5 1.90, F3 1.90, F2 1.90, F4 1.90"}, "bader_charges_e": {"Zr1": 2.75, "F5": -0.69}}, {"state": "Sn(acac)₂", "formula": "SnC₁₀H₁₄O₄", "bonded_neighbours_Å": {"Sn1": "O8 2.15, O22 2.15, O2 2.26, O16 2.26"}, "bader_charges_e": {"Sn1": 1.45, "O22": -1.25}}, {"state": "SnF(acac)", "formula": "SnC₅H₇O₂F", "bonded_neighbours_Å": {"Sn1": "F2 1.96, O9 2.13, O3 2.13"}, "bader_charges_e": {"Sn1": 1.44, "F2": -0.76, "O9": -1.25}}]}, "notes_on_the_results": {"doubts": ["In the surface with 3 acac on its Zr atom and 3 F fewer the ligands come within 2.7 Å of their periodic images, so its energy is that of a crowded layer.", "In the surface with 4 acac on its Zr atom and 4 F fewer the ligands come within 2.1 Å of their periodic images, so its energy is that of a crowded layer."]}, "run_times": ["r²SCAN+rVV10 relaxation in our DFT code, with the learned potential PET-MAD choosing the steps, 21 runs (100 to 157 atoms): 66 to 453 s each on 16 vCPUs (AMD EPYC, AMD EPYC 9755, Intel Xeon).", "r²SCAN+rVV10 single point in our DFT code, with a search for lower electronic states, 21 runs (100 to 157 atoms): 83 to 941 s each on 16 vCPUs (AMD EPYC, AMD EPYC 9755, Intel Xeon, Intel Xeon 6975P-C, Intel Xeon Platinum 8124M).", "search for low forms with the learned potential PET-MAD and D3(BJ), 12 runs (100 to 157 atoms): 1,518 to 5,292 s each on 16 vCPUs (AMD EPYC, Intel Xeon).", "rev-vdW-DF2 single point in our DFT code, with a search for lower electronic states, 5 runs (100 to 157 atoms): 84 to 153 s each on 16 vCPUs (AMD EPYC, AMD EPYC 9755, Intel Xeon).", "RPBE single point in our DFT code, with a search for lower electronic states, 5 runs (100 to 157 atoms): 38 to 160 s each on 16 vCPUs (AMD EPYC, AMD EPYC 9755, Intel Xeon).", "HSE06-D3(BJ) single point in our DFT code, with a search for lower electronic states, 5 runs (100 to 157 atoms): 17 to 30 s each on one H100.", "ωB97M-V single point in our DFT code, with a search for lower electronic states, 5 runs (100 to 157 atoms): 43 to 83 s each on one H100.", "search for a molecule's low forms with the learned potential OrbMol-v2, 6 runs (2 to 57 atoms): 13 to 932 s each on 8 vCPUs (AMD EPYC, Intel Xeon).", "r²SCAN+rVV10 relaxation of a molecule in our DFT code, with the learned potential OrbMol-v2 choosing the steps, 7 runs (2 to 57 atoms): 12 to 823 s each on 16 vCPUs (AMD EPYC).", "r²SCAN+rVV10 single point of a molecule in our DFT code, with a search for lower electronic states, 4 runs (2 to 16 atoms): 32 to 53 s each on 8 vCPUs (AMD EPYC).", "rev-vdW-DF2 single point of a molecule in our DFT code, with a search for lower electronic states, 4 runs (2 to 16 atoms): 18 to 34 s each on 8 vCPUs (AMD EPYC).", "RPBE single point of a molecule in our DFT code, with a search for lower electronic states, 4 runs (2 to 16 atoms): 9 to 20 s each on 8 vCPUs (AMD EPYC).", "HSE06-D3(BJ) single point of a molecule in our DFT code, with a search for lower electronic states, 4 runs (5 to 29 atoms): 12 to 19 s each on one H200.", "ωB97M-V single point of a molecule in our DFT code, with a search for lower electronic states, 4 runs (5 to 29 atoms): 14 to 29 s each on one H200.", "HSE06-D3(BJ) single point of a molecule in our DFT code, with a search for lower electronic states (2 atoms): 19 s on 8 vCPUs (AMD EPYC).", "ωB97M-V single point of a molecule in our DFT code, with a search for lower electronic states (2 atoms): 66 s on 8 vCPUs (AMD EPYC).", "r²SCAN+rVV10 single point of a molecule in our DFT code, with a search for lower electronic states, 2 runs (29 to 57 atoms): 47 to 96 s each on 16 vCPUs (AMD EPYC).", "a run of our DFT code that needed more memory (57 atoms): 73 s on 16 vCPUs (AMD EPYC).", "r²SCAN+rVV10 single point of a molecule in our DFT code, with a search for lower electronic states (57 atoms): 57 s on 32 vCPUs (AMD EPYC).", "rev-vdW-DF2 single point of a molecule in our DFT code, with a search for lower electronic states, 2 runs (29 to 57 atoms): 32 to 50 s each on 16 vCPUs (AMD EPYC).", "RPBE single point of a molecule in our DFT code, with a search for lower electronic states, 2 runs (29 to 57 atoms): 17 to 30 s each on 16 vCPUs (AMD EPYC).", "HSE06-D3(BJ) single point of a molecule in our DFT code, with a search for lower electronic states (57 atoms): 16 s on one H100.", "ωB97M-V single point of a molecule in our DFT code, with a search for lower electronic states (57 atoms): 43 s on one H100."]}